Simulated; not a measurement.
{"formula": "As2Te3", "space_group": "R-3m", "property": "point defect", "of": {"defect": "Te vacancy", "site": ["Te", "6c", 0, 0, 0.2188]}, "method": {"name": "DD-RSH-CAM supercell at one k-point, with the atoms held where r²SCAN+rVV10 left them after a search in PBEsol, and corrected for its size", "program": "VASP 6.6.1, with our DFT code for the band gap and the permittivities, and pydefect 0.10.1 for the correction", "known_error": "Seven anion vacancies' levels were 0.2 eV from measured ones on average."}, "notes": ["Those differ slightly, which adds to the error of any difference between the runs, and can by itself fail a check.", "The remaining notes are on the crystal's structure and ground state.", "A real form can lie above another if it is made at high pressure or temperature. DFT can also misrank two forms, as r²SCAN puts rutile above anatase, and hcp Co above bcc.", "The ground state's two gaps alone don't show whether spin–orbit coupling has inverted the bands."], "caution": "Some of these results are doubtful; see the notes after them.", "structure": {"cell": {"a": 4.048, "c": 29.965}, "sites": [["As", "6c", 0, 0, 0.3949], ["Te", "3a", 0, 0, 0], ["Te", "6c", 0, 0, 0.2188]], "relaxed_in": "r²SCAN+rVV10", "starting_structure": "a calculated one from the Materials Project"}, "values": {"host_band_gap_eV": 0.36, "stable_charges": [2, 0], "further_charges_may_be_stable": true, "transition_levels": [{"charges": "+2/0", "above_valence_band_eV": 0.28, "below_conduction_band_eV": 0.08}]}, "ground_state": {"method": "r²SCAN+rVV10", "program": "our DFT code", "energy_above_hull_meV_per_atom": 17, "magnetic_order": "none"}, "notes_on_the_results": {"notes": ["Charges from +2 to 0 were calculated, in a supercell of 50 atoms whose images lie 10.7 Å apart. There, at one mean-value k-point, away from Γ, VASP relaxed eight defect structures with PBEsol, and then, with r²SCAN+rVV10, the best at each charge that the defect held. A relaxation stops, often at its first step in the second functional, once it is predicted to gain under 4 meV more in the first or 8 meV in the second, and that gain is counted. One that runs out of steps may have up to 50 meV left. The size correction (after Kumagai and Oba) uses a static permittivity taken as 33 to over 200 by axis. In our DFT code's perturbation theory with r²SCAN a polar vibration is too near zero in frequency to fix the permittivity, and that vibration is taken as real and very soft. That functional gives this crystal a direct gap of only 0.35 eV, so the permittivity is a rough one, from a coarse k-mesh that avoids the points of high symmetry. Of two sites it is on the one that is lowest at a charge of +2, by 0.27 eV in PBEsol. Its other charges were started only there, and on another site its levels may differ.", "VASP then ran DD-RSH-CAM on two of the defect's structures and on the perfect cell, with the atoms held. Those are the states that were stable in r²SCAN or might become so, and the hybrid hasn't tested any other charge. The valence-band top is the perfect cell's highest level, moved by r²SCAN's step from its k-point to the true top, and the gap of 0.4 eV is DD-RSH-CAM's by our DFT code. These values leave out spin–orbit coupling, which narrows the ground state's gap by 0.09 eV. DD-RSH-CAM's share of exact exchange falls from 100% at short range to 2% at long range, which is the inverse of the crystal's electronic permittivity, and is half way between at 0.4 Å.", "As the Fermi level rises through the gap, the defect's charge goes from +2 to 0. (+2/0) lies 0.28 eV above the valence-band top and 0.08 eV below the conduction-band bottom. It takes more than one electron at once, but there the charge +1 lies 0.08 eV higher by a hydrogen-like estimate, so near that a negative U isn't shown. No negative state was found to be stable in the gap.", "Counting from the valence-band top, the study from r²SCAN+rVV10's energies, in HSE06's gap of 0.5 eV, has (+2/0) at 0.29 eV. That puts (+2/0) 0.23 eV below HSE06's conduction-band bottom.", "At a charge of +2, its 3 nearest As (at first 2.83 Å away) move about 0.25 Å outwards. At a charge of 0, its 3 nearest As (at first 2.83 Å away) move by up to 0.2 Å outwards and 0.3 Å inwards.", "No run was made at a negative charge, since the search stops where PBEsol shows no level of the defect's own for more electrons, so such a state isn't ruled out. That near the valence-band top, and at so high a charge, (+2/0) may not lie in the gap at all, given the error of the correction for the cell's size.", "The remaining notes are on the crystal's structure and ground state.", "The crystal lies 17 meV per atom above another structure of this formula, a measured one (COD 9017478) in space group C2/m, whose strongest bonds, judged by their lengths, form chains.", "In r²SCAN+rVV10, a gap as narrow as this crystal's is often half the real one, or less."]}, "run_times": {"this_property": ["Our DFT code, r²SCAN DFPT permittivity and Born charges with their ground state (5 atoms, 338 k-points, 800-point k-mesh for the density and further k-points of its own for the field's response): 65 s on 16 vCPUs (Intel Xeon).", "Our DFT code, RPA@r²SCAN dielectric matrix at one q-point with its ground state (5 atoms, 4 k-points, 1,272 empty bands, 150 eV screening cutoff): 9 s on 16 vCPUs (AMD EPYC).", "Our DFT code, DD-RSH-CAM single point (5 atoms, 121 k-points): 44 s on 16 vCPUs (Intel Xeon).", "Our DFT code, DD-RSH-CAM's screened stand-in single point with band energies, 4 runs (5 atoms, 121 k-points): from 87 s (bands at 7 k-points) to 2.9 min (bands at 12 k-points) on 16 vCPUs, summing to 9.3 min.", "Our DFT code, r²SCAN single point, 2 runs (5 atoms): 6 s (100 k-points) and 7 s (338 k-points) on 4 vCPUs (AMD EPYC).", "Our DFT code, r²SCAN single point with band energies, 5 runs (5 atoms): from 5 s (144 k-points, bands at 4 k-points) to 11 s (200 k-points, bands at 106 k-points) on 4 vCPUs (AMD EPYC), summing to 39 s.", "Our DFT code, HSE06 single point with band energies (5 atoms, 121 k-points, bands at 6 k-points): 69 s on 16 vCPUs (AMD EPYC).", "Our DFT code, r²SCAN DFPT permittivity and Born charges with their ground state (5 atoms, 64 k-points): 4.0 min on 4 vCPUs (AMD EPYC).", "Our DFT code, r²SCAN DFPT Γ-point phonons with their ground state (5 atoms, 64 k-points): 5.3 min on 4 vCPUs (AMD EPYC).", "pydefect, finite-size charge corrections, 7 runs: 2 to 3 s each on 4 vCPUs, summing to 18 s.", "Its runs, timed or not, include those on the perfect crystal, and the semilocal search for the defect's structures."]}}